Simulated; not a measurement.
{"material": "amorphous SiO₂/largely crystalline HfO₂ with an oxide layer of 50% Ca and 50% La, at 3.6×10¹⁴ cations/cm²", "family": "thinner and thicker dipole layers between amorphous silica and largely crystalline hafnia", "design": {"dopant": "Ca", "codopant": "La", "share": 50, "cations": 4}, "added_cations_1e14_per_cm2": {"Ca": 1.81, "La": 1.81}, "method": "Learned potentials made this structure. NEP89 quenched the two films, and PET-MAD relaxed them, and then, with every mass set to 25 u, melted the middle of the stack at 5000 K, held it at 3200 K for 4.5 ps, cooled it to 1400 K in 9 ps and then to 100 K, and relaxed it. r²SCAN at 500 eV (PAW, Γ point, dipole correction) then relaxed it for up to 12 steps, towards 0.12 eV/Å. Atoms tagged 0 stayed where the potentials put them, and those tagged 2 moved as one body. The undoped stacks' and crystalline oxides' values were calculated beforehand in the DFT code, with the same PAW files. A threshold shift is the vacuum step of a blank, which is the same stack with a layer of HfO₂, less this stack's. The blank's layer has as many cations as this one. What HSE06 adds to the blank is taken from a blank with eight. No cell was tested for whether bonds still join the silica to the hafnia.", "check_against_measurements": "At this dose the method failed its check. With La, Al and Y, mean shifts from the blank were 0.165 V off, where predicting no shift gives 0.166, though the three came out in the measured order. From the stack with no layer, which wasn't the check's zero, they were 0.05 V off. The measured values were interpolated or scaled from other doses, and the other elements and quantities are unchecked at this one. No measured shift was compared for Ca. Measured with La alone, in other stacks: −55 mV for each 10¹⁴/cm² (Suarez-Segovia et al., IEEE Electron Device Letters), and −0.35 V from a cap of unknown dose (Sato et al., VLSI Symposium 2008).", "limits": "There is no silicon channel, gate metal or fixed charge, and the layer was put at the interface by hand. The potentials have no explicit long-range electrostatics. PET-MAD's energies favour large dipoles more than r²SCAN's do, so it probably exaggerates differences between layers. The slab's free faces can set its gap. The melt's height is fixed by an assumed volume for each oxide, which the added thickness mostly repeats.", "note": "This is one small glass. Its step scatters from glass to glass by 0.6 to 1.2 V, depending on the layer, so only the mean of many is a prediction. A state's shares are as the DFT code divides it among the atoms, and another division would give other shares.", "zero_of_the_shifts": "The blank only adds HfO₂ to HfO₂, which should shift nothing, yet its vacuum step lies 0.21 ± 0.05 V from that of the stack with no layer, for an unknown cause. So the zero of these shifts is unsure by about that much, and those from the blank were mostly more negative than the measured ones.", "threshold_shift_of_all_cells_V": {"mean": -0.35, "standard_error": 0.078, "cells": 127, "mean_from_the_stack_with_no_layer": -0.136}, "r2SCAN": {"vacuum_step_hafnia_less_silica_eV": -0.685, "slab_gap_eV": 4.089, "highest_filled_state_shares": {"O": 0.94, "Si": 0.02, "Hf": 0.01, "Ca": 0.01, "La": 0.02}, "lowest_empty_state_shares": {"O": 0.53, "Si": 0.05, "Hf": 0.2, "Ca": 0.04, "La": 0.18}, "threshold_shift_V": -0.585, "largest_force_left_eV_per_angstrom": 0.119, "dopants": {"Ca": {"effective_coordination_number": 5.46, "oxygen_bond_angstrom": 2.424, "share_of_its_oxygens_on_Si": 0.73, "share_of_its_oxygens_on_Hf": 0.36}, "La": {"effective_coordination_number": 5.06, "oxygen_bond_angstrom": 2.39, "share_of_its_oxygens_on_Si": 0.55, "share_of_its_oxygens_on_Hf": 0.55}}, "Si_O_Si_bridges": 43, "oxygens_on_one_Si": 10, "O_O_bonds": 0}, "structure_from_the_learned_potentials": {"cell_angstrom": [10.5, 10.5, 28.0], "elements": "O O Si Si O O O O O Si O O O Si Si Si O O Si O Si O O Si O Si O Si O O O O O O O Si Si O Si O Si Si Si O O O Si Si O Si O O O O Si O O Si O O O O O O Si O O O O O Si O Hf O O O O Hf Hf Hf O O O O O Hf O Hf O Hf O O O O Hf Hf O O Hf O O O Hf Hf Hf O O O O Hf O O Hf O O Hf Hf O O O O O O O O Hf O Hf O O O O Hf O O O Hf Hf O Hf O O Hf O Ca O La O La Ca O O O", "tags": "010111000101001111101011001110110110000000100001010000011011101101010011221212221111212121112222121211121222112221121122122111121112122122211212111111111", "positions_angstrom": [[4.548, 9.423, 6.368], [9.828, 3.501, 9.438], [1.286, 8.733, 8.977], [0.321, 2.278, 9.885], [1.692, 0.031, 14.959], [3.68, 0.245, 10.416], [8.358, 1.677, 8.538], [8.595, 7.397, 7.832], [8.01, 4.345, 7.643], [3.764, 6.404, 10.246], [7.079, 8.586, 5.879], [10.032, 1.069, 10.615], [4.397, 6.359, 8.755], [4.321, 5.8, 7.259], [3.965, 9.402, 11.395], [1.57, 9.66, 13.556], [9.282, 8.927, 10.353], [9.162, 6.899, 12.926], [9.269, 5.739, 11.835], [0.946, 1.65, 8.52], [9.385, 7.518, 9.339], [2.76, 8.645, 8.29], [5.969, 1.326, 9.773], [4.461, 4.084, 11.877], [8.089, 6.135, 5.652], [7.242, 4.876, 6.299], [5.051, 8.52, 14.332], [4.36, 1.597, 9.839], [5.502, 9.276, 11.679], [6.336, 0.711, 5.396], [3.492, 7.908, 10.755], [2.375, 5.516, 10.307], [6.229, 2.314, 7.436], [7.599, 3.866, 14.775], [2.934, 4.334, 12.542], [0.662, 1.818, 6.91], [0.393, 9.435, 6.302], [3.767, 2.085, 8.37], [6.037, 2.273, 5.838], [2.039, 2.406, 6.334], [8.977, 3.139, 8.107], [6.831, 1.205, 8.436], [10.383, 10.04, 11.016], [0.237, 0.528, 6.004], [6.647, 10.227, 7.815], [4.456, 2.57, 5.697], [3.451, 2.866, 6.953], [6.175, 8.938, 15.378], [1.895, 8.942, 5.861], [1.721, 4.513, 11.405], [9.952, 2.892, 6.825], [6.951, 3.549, 5.327], [3.434, 4.455, 7.235], [9.718, 8.455, 5.709], [8.378, 7.651, 6.244], [4.258, 2.874, 10.849], [1.397, 3.025, 10.834], [3.227, 8.516, 6.716], [6.43, 7.452, 16.033], [0.348, 5.158, 12.03], [0.233, 10.212, 12.61], [3.613, 6.975, 6.388], [5.627, 3.802, 12.973], [4.793, 5.542, 11.201], [6.135, 9.835, 6.318], [8.902, 6.31, 10.326], [0.512, 7.299, 9.154], [7.52, 9.571, 14.734], [0.296, 9.447, 7.916], [5.799, 5.492, 6.692], [7.077, 4.562, 13.395], [1.278, 9.571, 10.336], [1.408, 0.076, 21.144], [5.243, 8.83, 20.665], [9.152, 6.972, 18.898], [0.04, 0.08, 22.617], [1.171, 7.05, 19.011], [9.245, 1.826, 22.244], [1.407, 7.076, 21.143], [9.245, 8.824, 22.247], [1.138, 5.218, 17.017], [6.538, 1.95, 17.074], [3.796, 0.243, 18.699], [6.339, 0.113, 19.051], [5.288, 7.079, 22.623], [7.703, 6.879, 17.441], [8.1, 0.076, 22.672], [5.048, 5.3, 18.583], [2.52, 1.826, 20.86], [10.274, 5.268, 18.513], [6.43, 5.148, 17.056], [2.899, 9.6, 12.659], [0.04, 7.079, 22.617], [8.1, 3.577, 22.671], [3.992, 8.825, 22.248], [6.656, 7.076, 21.149], [6.363, 3.596, 19.045], [10.492, 5.332, 20.659], [2.455, 0.343, 16.963], [7.768, 1.826, 20.86], [0.552, 8.175, 16.791], [9.077, 1.348, 16.67], [7.696, 3.604, 16.788], [1.407, 3.576, 21.143], [4.773, 9.01, 18.518], [8.099, 7.075, 22.673], [5.288, 0.078, 22.621], [7.769, 5.327, 20.86], [0.764, 8.346, 14.027], [5.07, 1.937, 18.544], [7.77, 8.826, 20.861], [5.288, 3.578, 22.623], [3.992, 5.326, 22.249], [3.693, 2.001, 16.884], [1.107, 3.577, 19.036], [3.993, 1.825, 22.25], [7.632, 0.176, 17.465], [6.399, 7.077, 18.966], [10.493, 8.831, 20.66], [5.242, 5.331, 20.665], [2.462, 6.707, 15.236], [0.04, 3.578, 22.615], [2.847, 3.577, 22.671], [5.814, 9.736, 16.779], [9.018, 5.506, 16.73], [10.264, 1.746, 18.415], [3.831, 3.587, 18.93], [6.657, 0.075, 21.149], [1.18, 2.027, 16.981], [9.136, 3.5, 18.296], [6.59, 6.087, 13.549], [2.848, 0.076, 22.671], [2.348, 7.084, 17.255], [10.492, 1.831, 20.658], [2.521, 8.827, 20.857], [1.106, 10.466, 18.57], [9.244, 5.326, 22.245], [6.656, 3.577, 21.149], [5.241, 1.832, 20.665], [2.457, 3.608, 17.473], [8.527, 8.812, 17.156], [2.847, 7.076, 22.67], [10.184, 8.735, 18.541], [2.52, 5.327, 20.858], [9.775, 9.85, 15.204], [8.24, 4.513, 12.224], [0.259, 6.371, 14.774], [3.721, 5.218, 16.964], [4.665, 6.266, 14.838], [7.051, 8.194, 12.711], [9.088, 0.089, 18.905], [3.923, 7.122, 18.648], [3.254, 8.926, 17.033]]}, "structure_after_r2SCAN": {"cell_angstrom": [10.5, 10.5, 28.0], "elements": "O O Si Si O O O O O Si O O O Si Si Si O O Si O Si O O Si O Si O Si O O O O O O O Si Si O Si O Si Si Si O O O Si Si O Si O O O O Si O O Si O O O O O O Si O O O O O Si O Hf O O O O Hf Hf Hf O O O O O Hf O Hf O Hf O O O O Hf Hf O O Hf O O O Hf Hf Hf O O O O Hf O O Hf O O Hf Hf O O O O O O O O Hf O Hf O O O O Hf O O O Hf Hf O Hf O O Hf O Ca O La O La Ca O O O", "tags": "010111000101001111101011001110110110000000100001010000011011101101010011221212221111212121112222121211121222112221121122122111121112122122211212111111111", "positions_angstrom": [[4.548, 9.423, 6.368], [9.827, 3.484, 9.441], [1.286, 8.733, 8.977], [0.281, 2.226, 9.884], [1.612, -0.196, 14.798], [3.672, 0.156, 10.287], [8.358, 1.677, 8.538], [8.595, 7.397, 7.832], [8.01, 4.345, 7.643], [3.698, 6.329, 10.213], [7.079, 8.586, 5.879], [9.957, 1.023, 10.577], [4.397, 6.359, 8.755], [4.321, 5.8, 7.259], [3.946, 9.316, 11.271], [1.554, 9.495, 13.381], [9.234, 8.868, 10.324], [9.061, 6.739, 12.794], [9.214, 5.592, 11.703], [0.946, 1.65, 8.52], [9.383, 7.48, 9.317], [2.76, 8.645, 8.29], [5.965, 1.326, 9.771], [4.4, 3.983, 11.803], [8.089, 6.135, 5.652], [7.242, 4.876, 6.299], [4.945, 8.266, 13.986], [4.345, 1.53, 9.798], [5.495, 9.134, 11.414], [6.336, 0.711, 5.396], [3.365, 7.816, 10.727], [2.335, 5.403, 10.24], [6.229, 2.314, 7.436], [7.589, 3.589, 14.544], [2.894, 4.255, 12.5], [0.662, 1.818, 6.91], [0.393, 9.435, 6.302], [3.767, 2.085, 8.37], [6.037, 2.273, 5.838], [2.039, 2.406, 6.334], [8.977, 3.139, 8.107], [6.831, 1.205, 8.436], [10.311, 9.998, 10.976], [0.237, 0.528, 6.004], [6.647, 10.227, 7.815], [4.456, 2.57, 5.697], [3.451, 2.866, 6.953], [6.037, 8.716, 15.056], [1.895, 8.942, 5.861], [1.686, 4.419, 11.359], [9.952, 2.892, 6.825], [6.951, 3.549, 5.327], [3.434, 4.455, 7.235], [9.718, 8.455, 5.709], [8.378, 7.651, 6.244], [4.152, 2.787, 10.795], [1.368, 2.914, 10.853], [3.227, 8.516, 6.716], [6.308, 7.244, 15.72], [0.3, 5.055, 11.947], [0.155, 10.153, 12.564], [3.613, 6.975, 6.388], [5.581, 3.634, 12.841], [4.724, 5.468, 11.174], [6.135, 9.835, 6.318], [8.883, 6.22, 10.217], [0.512, 7.299, 9.154], [7.382, 9.372, 14.426], [0.296, 9.447, 7.916], [5.799, 5.492, 6.692], [7.067, 4.352, 13.22], [1.232, 9.58, 10.321], [1.29, -0.177, 20.812], [5.125, 8.577, 20.333], [9.021, 6.736, 18.585], [-0.079, -0.173, 22.285], [1.046, 6.792, 18.685], [9.127, 1.572, 21.913], [1.289, 6.823, 20.811], [9.127, 8.571, 21.915], [1.033, 4.966, 16.702], [6.422, 1.682, 16.756], [3.7, -0.014, 18.421], [6.233, -0.157, 18.72], [5.17, 6.826, 22.291], [7.587, 6.642, 17.111], [7.982, -0.178, 22.341], [4.944, 5.054, 18.258], [2.402, 1.573, 20.529], [10.16, 5.029, 18.196], [6.312, 4.924, 16.718], [2.9, 9.612, 12.516], [-0.078, 6.826, 22.286], [7.981, 3.323, 22.34], [3.874, 8.571, 21.916], [6.538, 6.823, 20.817], [6.284, 3.347, 18.68], [10.374, 5.079, 20.328], [2.356, 0.092, 16.749], [7.65, 1.573, 20.529], [0.445, 7.921, 16.47], [8.972, 1.106, 16.362], [7.573, 3.344, 16.575], [1.289, 3.323, 20.812], [4.678, 8.742, 18.214], [7.981, 6.822, 22.342], [5.17, -0.175, 22.29], [7.65, 5.074, 20.528], [0.804, 8.118, 13.666], [4.955, 1.672, 18.217], [7.652, 8.572, 20.529], [5.17, 3.325, 22.292], [3.874, 5.072, 21.918], [3.587, 1.748, 16.597], [1.0, 3.349, 18.717], [3.874, 1.572, 21.918], [7.514, -0.082, 17.129], [6.28, 6.85, 18.627], [10.375, 8.577, 20.329], [5.124, 5.078, 20.334], [2.398, 6.468, 14.969], [-0.079, 3.324, 22.284], [2.729, 3.324, 22.34], [5.671, 9.509, 16.451], [8.909, 5.255, 16.456], [10.14, 1.493, 18.114], [3.736, 3.338, 18.619], [6.539, -0.178, 20.818], [1.074, 1.77, 16.713], [9.024, 3.246, 18.033], [6.595, 5.872, 13.366], [2.73, -0.178, 22.34], [2.268, 6.833, 16.982], [10.374, 1.578, 20.327], [2.403, 8.573, 20.525], [0.99, 10.211, 18.318], [9.126, 5.073, 21.914], [6.538, 3.323, 20.817], [5.123, 1.578, 20.334], [2.351, 3.358, 17.172], [8.423, 8.561, 16.813], [2.728, 6.823, 22.339], [10.051, 8.484, 18.218], [2.402, 5.073, 20.527], [9.645, 9.706, 14.828], [8.214, 4.325, 12.02], [0.181, 6.187, 14.56], [3.61, 4.975, 16.673], [4.567, 6.001, 14.543], [6.983, 7.975, 12.461], [8.958, -0.164, 18.58], [3.811, 6.857, 18.369], [3.147, 8.669, 16.767]]}, "run_times": ["melt and quench of 2 cells with the learned potential PET-MAD, 64 runs (153 atoms): 2,078 to 5,791 s each on 4 vCPUs (AMD EPYC, Intel Xeon).", "r²SCAN relaxation, 127 runs (153 atoms): 92 to 796 s each on 16 vCPUs (AMD EPYC, Intel Xeon).", "HSE06 single point, 4 runs (153 atoms): 467 to 1,190 s each on 16 vCPUs (AMD EPYC, Intel Xeon)."]}